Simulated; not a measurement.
{"formula": "ZrCoSn", "space_group": "F-43m", "property": "band gap", "method": {"name": "HSE06, without phonons or spin–orbit coupling", "program": "dft", "known_error": "In our tests HSE06 closed several narrow gaps, of up to 0.3 eV, and an optical one of 0.75 eV. A zero can also be false where the real crystal has a lower symmetry."}, "notes": ["The remaining notes are on the crystal's structure and ground state.", "r²SCAN puts the magnetic metals Cr, Fe and Co too low in energy beside many of their compounds, so one that has been made can seem unstable, most of all where that element is among its competing phases.", "r²SCAN can give a metal moments that are too large, or that the real one lacks, and can choose the wrong order."], "caution": "The crystal's structure or ground state is in some doubt; see the notes after the results.", "values": {"band_gap_eV": 0.0}, "structure": {"cell": {"a": 6.157}, "sites": [["Zr", "4a", 0, 0, 0], ["Co", "4c", 0.25, 0.25, 0.25], ["Sn", "4b", 0.5, 0.5, 0.5]], "relaxed_in": "r²SCAN", "starting_structure": "a calculated one from the Alexandria database"}, "ground_state": {"method": "r²SCAN", "program": "dft", "energy_above_hull_meV_per_atom": 38, "band_gap_eV": 0.0, "band_gap_with_spin_orbit_eV": 0.0, "magnetic_order": "antiferromagnetic"}, "notes_on_the_results": {"notes": ["HSE06's result is from a start with a U on the d or f orbitals (but none in the result), which ends 4 meV per atom below the usual start, with no atom moved.", "The remaining notes are on the crystal's structure and ground state.", "Another structure of this formula, a measured one (COD 1525309) in space group P-62m, lies 17 meV per atom below the crystal.", "In its magnetic order, a distortion strains the crystal by up to 0.2%, which is averaged out in the structure that is given."]}, "run_times": {"this_property": ["HSE06 single point with band energies, 2 runs (6 atoms, 108 k-points, bands at 6 k-points, spin-polarised): 63 s to 1.9 min each on 16 vCPUs (Intel Xeon).", "HSE06 single point (6 atoms, 108 k-points, spin-polarised): 13 s on 16 vCPUs (AMD EPYC).", "Together these used 50 vCPU-minutes."]}}